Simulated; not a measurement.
{"formula": "TiV2MoO6", "space_group": "R3", "property": "altermagnetism and spin splitting", "method": {"name": "r²SCAN+U (U = 1.4 eV on Ti, 1 eV on V and 2.7 eV on Mo)", "program": "our DFT code", "known_error": "Its classing of a given order agreed with a second analysis for all 137 antiferromagnets in our tests, so it is as sure as the calculated order and structure."}, "notes": ["In the calculated order, spins are opposed in all of the Mo–V2 pairs at 2.81 Å and in all of the Mo–V1 pairs at 2.96 Å. An element's sites are numbered as they come in the structure. The real crystal's pattern can be another.", "The remaining notes are on the crystal's structure and ground state.", "In r²SCAN+U, our DFT code puts Mo₂O₃, of which our lists have no measured sample, 0.2 eV per Mo below a mixture of Mo and MoO₂, with the metal at its fitted energy. VASP, whose U acts on other orbitals, puts it 0.1 eV above. So the energy of a reaction in which trivalent Mo changes its valence is unsure by a few tenths of an eV per Mo, which can bear on the energy above the hull.", "The gap in r²SCAN+U may be too narrow, but a U on Mo or W can also open a gap in a crystal that is really a metal.", "r²SCAN+U can choose the wrong magnetic order, or give one to a crystal that really has none."], "caution": "The crystal's structure or ground state is in some doubt; see the notes after the results.", "structure": {"cell": {"a": 5.093, "c": 14.347}, "sites": [["Ti", "3a", 0, 0, 0], ["V", "3a", 0, 0, 0.1951], ["V", "3a", 0, 0, 0.6988], ["Mo", "3a", 0, 0, 0.5029], ["O", "9b", -0.0076, 0.6917, 0.095], ["O", "9b", 0.0157, 0.3219, 0.6038]], "relaxed_in": "r²SCAN+U (U = 1.4 eV on Ti, 1 eV on V and 2.7 eV on Mo)", "starting_structure": "a calculated one from the Alexandria database"}, "values": {"is_altermagnet": false, "largest_spin_moment_within_a_sphere_μB": 2.02}, "ground_state": {"method": "r²SCAN+U", "program": "our DFT code", "energy_above_hull_meV_per_atom": 12, "magnetic_order": "antiferromagnetic"}, "notes_on_the_results": {"notes": ["It isn't an altermagnet, since a translation takes one spin's atoms to the other's, which makes the two spins' bands the same at every k-point. None of the orders that were searched is one.", "The remaining notes are on the crystal's structure and ground state.", "The lowest calculated mixture of competing phases rests on the fitted energy of Mo, with which that metal's compounds are usually off by 0.1 eV for each of its atoms, and seldom by over 0.3. Alloys and other metal-rich compounds of Mo are left out in r²SCAN+U, and one of them might lower the mixture."]}}